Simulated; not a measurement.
{"fragment": "hfac", "formula": "C5HO2F6", "abbreviations": {"hfac": "hexafluoroacetylacetonate, C5HO2F6"}, "face": "η₂-CuAl(001)", "about": "Part of a network of reactions for the thermal atomic layer deposition of CuAl on itself. The slab was cut from the crystal at rev-vdW-DF2's lattice (a = 12.064, b = 4.085, c = 6.914 Å), and is 11.3 Å thick, with its lowest 70% of atoms held and Al and Cu outermost. That cell is monoclinic, with β = 124.9°. In rev-vdW-DF2 it had the lowest surface energy of 43 endings of 6 low-index faces that aren't polar, each in its smallest cell, at chemical potentials midway between those of the film's equilibria with its two neighbouring solids. In rev-vdW-DF2's tests of this slab with Cl, CO and an adatom, a finer k-mesh than the energies' moved an energy of adsorption by up to 0.02 eV (1.6%), a wider cell (where the site was the same) by 0.01 eV (1.1%), and more held layers by 0.05 eV (3.6%), where the percentages are of those energies' mean size. The film is taken to be this form of the crystal, though it may grow in another, or be amorphous.", "method": "Plane-wave PAW DFT. rev-vdW-DF2 made the structures and vibrations, from starts that learned potentials proposed, and r²SCAN+rVV10, optB88-vdW and RPBE are single points on those structures. optB88-vdW is close kin to rev-vdW-DF2, so their agreement shows little, and RPBE has no dispersion, so it binds large fragments too weakly. A star marks what is adsorbed. Each fragment is alone in its cell on a clean face, where a film that grows is crowded and rough. Energies are electronic, with no zero-point energy unless they say so. The slab is Al72Cu66, with its lowest 96 atoms held, in a cell of 1.48 nm² by 30 Å, with a dipole correction. Its k-mesh is 2×2 shifted for structures and 3×3 shifted for energies, which are extrapolated from a Gaussian smearing of 0.2 eV. Each energy had a search for lower electronic states. rev-vdW-DF2's also tested for a magnet, and the other methods have spin only where it found one. Free molecules and solids were relaxed in rev-vdW-DF2 too, in cells and meshes of their own, and each method has one cutoff for them and the slab. Atoms count as bonded within 1.22 times the sum of their covalent radii plus 0.1 Å, and hollows of different stacking aren't told apart. Wavenumbers are with the slab held still, so by the reduced mass the stretch of a bond to one of its atoms is too low, by up to about half where that atom is much the lighter.", "search": "The learned potential PET-MAD relaxed 112 starts, which were made by docking it at random sites. It then tried 96 changes to the lowest. Another learned potential relaxed 144 more starts. DFT relaxed 4 of the proposed structures.", "known_errors": ["Against 9 binding energies of H, O and small molecules on Ru, Rh and Ir, derived from measurements, the mean absolute error was 0.33 eV (29% of the mean size) in rev-vdW-DF2, 0.49 (43%) in r²SCAN+rVV10, 0.33 (29%) in optB88-vdW and 0.29 (25%) in RPBE. In rev-vdW-DF2, all of them were too strong. RPBE's error is mostly that of NH₃ and two alkanes, which it binds too weakly or not at all. In rev-vdW-DF2, 7 differences between them of over 0.2 eV (0.61 on average) were 25% off, and 100% had the right sign. So rev-vdW-DF2 missed our pass mark (0.2 eV and 25%, with differences under 50% off and 85% right in sign). Trends between faces are barely tested. No measured case had a halogen, a precursor or a large ligand, or was on Mo or a compound.", "A random 75 early fragments were searched again, about three times as hard and from another seed. In rev-vdW-DF2 that found a state over 0.1 eV lower (3% of a mean formation energy) in 6 of them, by at most 0.8 eV. The larger ones among them had had about 50 to 65 starts on PET-MAD, where later ones have 112."], "first_starts_that_became_something_else_on_PET-MAD": {"CF2C(O)CHC(CF3)O* + F*": 38, "CF2C(O)CHC(CF2)O* + 2 F*": 2, "CF2C(O)CHC(CF)O* + 3 F*": 1}, "formation_energy_eV": {"reaction": "2 H2O(g) + 5 CH4(g) + 6 HF(g) → hfac* + 14.5 H2(g)", "rev-vdW-DF2": 6.69, "r²SCAN+rVV10": 7.36, "optB88-vdW": 6.11, "RPBE": 9.66, "range": "3.55 eV, 48% of their mean size (1.25 eV without RPBE)", "signs": "agree"}, "in_rev-vdW-DF2": {"bonded": "O to 1 Al (×2); C to 1 Al", "bonds_to_the_slab_Å": {"O1–Al(s)": [1.77], "C5–Al(s)": [2.13], "O6–Al(s)": [1.75]}, "own_bonds_Å": {"O1–C2": 1.34, "C2–C3": 1.36, "C3–C5": 1.49, "C5–O6": 1.4, "C5–C7": 1.52, "C7–F8": 1.4, "C7–F9": 1.36, "C7–F10": 1.35, "C2–C11": 1.52, "C11–F12": 1.35, "C11–F13": 1.35, "C11–F14": 1.38}, "bader_charge_e": -2.42, "bader_charges_e": {"O1": -1.34, "C2": 0.6, "C3": -0.04, "C5": 0.1, "O6": -1.31, "C7": 1.65, "F8": -0.67, "F9": -0.64, "F10": -0.62, "C11": 1.7, "F12": -0.63, "F13": -0.62, "F14": -0.65}, "work_function_eV": {"clean": 4.1, "with_it": 5.03}, "largest_move_of_a_slab_atom_Å": 0.44, "poses_and_their_eV_above_it_on_the_structures_mesh": [["O to 1 Al (×2); C to 1 Al", 0.0], ["O to 2 Al; C to 1 Al; O to 1 Al; F to 1 Al", 0.12]], "structure_Å": "O1 0.00 0.00 1.95; C2 0.30 1.08 2.69; C3 -0.35 2.27 2.75; H4 0.08 3.02 3.41; C5 -1.60 2.67 2.04; O6 -2.45 1.60 1.75; C7 -2.36 3.67 2.90; F8 -3.49 4.18 2.24; F9 -1.61 4.75 3.22; F10 -2.84 3.16 4.05; C11 1.49 0.84 3.60; F12 1.83 1.90 4.36; F13 1.27 -0.21 4.43; F14 2.62 0.51 2.87; Al(s) 0.45 -0.12 0.24; Al(s) -0.88 3.62 0.27; Al(s) -2.91 0.92 0.20"}, "doubts": ["Some of these results are doubtful; see the notes after them."], "notes_on_the_results": {"doubts": ["In DFT 1 of its 4 starts didn't stay whole, and the lowest of those became CF2C(O)CHC(CF3)O* + F*, so this minimum may be a high and short-lived one, whose energy is no guide to how strongly the face binds it."]}, "run_times": ["a search for a fragment's poses with the learned potential PET-MAD (152 atoms): 1,578 s on 16 vCPUs (AMD EPYC).", "relaxations with a learned potential, and not DFT (152 atoms): 41 s on one shared H100.", "rev-vdW-DF2 relaxation of a slab, 5 runs (138 to 152 atoms): 83 to 654 s each on 16 vCPUs (AMD EPYC, Intel Xeon).", "rev-vdW-DF2 single point on a slab, with a search for lower electronic states, 3 runs (138 to 152 atoms): 58 to 892 s each on 16 vCPUs (AMD EPYC, Intel Xeon).", "r²SCAN+rVV10 single point on a slab, with a search for lower electronic states, 2 runs (138 to 152 atoms): 311 to 445 s each on 16 vCPUs (AMD EPYC).", "optB88-vdW single point on a slab, with a search for lower electronic states, 2 runs (138 to 152 atoms): 156 to 238 s each on 16 vCPUs (AMD EPYC, Intel Xeon).", "RPBE single point on a slab, with a search for lower electronic states, 2 runs (138 to 152 atoms): 125 to 166 s each on 16 vCPUs (AMD EPYC, Intel Xeon).", "rev-vdW-DF2 force constants of an adsorbate by finite differences in the DFT code, 3 runs (152 atoms): 1,369 to 1,935 s each on 16 vCPUs (Intel Xeon)."]}